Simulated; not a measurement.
{"formula": "KTbS2", "space_group": "R-3m", "property": "phonon spectrum", "method": {"name": "harmonic phonons by finite displacements in r²SCAN+rVV10", "program": "Our DFT code for the forces and phonopy 4.13 for the interpolation, with our own scripts for the force constants and sums", "known_error": "In our tests of r²SCAN on insulators without moments, the highest optical frequency at Γ, without any longitudinal shift, was typically 1.3% from the measured one (91 crystals) and the entropy at 298 K 1.2% (62), with nine in ten within about 6 and 4%, but one soft polar mode was 30% too low."}, "notes": ["The force constants are from frozen waves at 8 distinct wavevectors, on a superlattice that is at least 16 Å across.", "The LO–TO splitting is from Born charges and ε∞ found by perturbation theory in our DFT code with r²SCAN.", "The optical frequencies at Γ are without the shift of the longitudinal modes.", "The sums over the modes are given whether or not the crystal survives to each temperature, and leave out anharmonicity and thermal expansion.", "The sums also lack the part of the 4f electrons that are held in the core.", "An instability between the calculated wavevectors could be missed, as could a weak one to a uniform strain.", "The Debye temperature is that of a Debye spectrum with the same mean frequency, and can lie far from the usual one, which rests on the sound waves.", "The dispersion's lines are in the reciprocal axes of the conventional cell, and run from Γ up to the wave that doubles the primitive cell. A point with * is interpolated, which is least sure for the lowest branches, and can make a real mode imaginary. At ζ = 0 the longitudinal modes have their shift for that direction.", "Wavevectors q are in the reciprocal axes of the conventional cell.", "Our tests of these vibrations against measurement had no crystal with a partly filled 4f shell in the core.", "The remaining notes are on the crystal's structure and ground state.", "Tb is calculated as trivalent, with its 4f electrons held in the core, so their moment and levels are left out. Its PAW file is pslibrary's, regenerated with an added f projector that was set by agreement with VASP.", "The gap in r²SCAN+rVV10 is usually too narrow, but the 4f levels that are left out, above all Pr's and Tb's, can really lie inside a wide gap, and make the real one narrower still."], "values": {"has_imaginary_modes": false, "highest_frequency_cm-1": 302, "optical_frequencies_at_gamma_cm-1": [104, 104, 171, 184, 184, 219, 219, 243, 278], "highest_longitudinal_frequency_at_gamma_cm-1": 302, "frequencies_at_zone_boundary_cm-1": {"q = (0, 0, 3/2)": [43, 43, 72, 99, 99, 159, 180, 180, 222, 222, 293, 293], "q = (0, 1/2, 1)": [75, 81, 108, 115, 141, 170, 208, 214, 222, 223, 246, 282], "q = (1/2, 0, 1/2)": [83, 84, 107, 140, 141, 144, 203, 218, 228, 229, 242, 282]}, "dispersion_cm-1": {"(ζ, 0, 0)": {"ζ = 0": [0, 0, 0, 104, 105, 171, 184, 219, 219, 243, 278, 301], "ζ = 3/8*": [79, 80, 107, 124, 142, 144, 199, 216, 220, 240, 247, 286], "ζ = 3/4": [54, 59, 93, 106, 134, 158, 197, 213, 217, 242, 261, 281], "ζ = 9/8*": [50, 50, 69, 100, 111, 159, 184, 217, 219, 221, 279, 292], "ζ = 3/2": [75, 81, 108, 115, 141, 170, 208, 214, 222, 223, 246, 282]}, "(ζ, ζ, 0)": {"ζ = 0": [0, 0, 0, 104, 105, 171, 184, 219, 219, 243, 278, 301], "ζ = 1/6*": [62, 75, 108, 112, 127, 150, 202, 212, 220, 244, 256, 287], "ζ = 1/4": [80, 96, 116, 122, 141, 149, 211, 215, 227, 240, 243, 276], "ζ = 1/3*": [82, 114, 114, 138, 140, 140, 216, 219, 220, 242, 243, 273], "ζ = 1/2": [75, 81, 108, 115, 141, 170, 208, 214, 222, 223, 246, 282]}, "(0, 0, ζ)": {"ζ = 0": [0, 0, 0, 104, 104, 184, 184, 185, 219, 219, 278, 302], "ζ = 3/8*": [16, 16, 25, 103, 103, 182, 184, 184, 220, 220, 280, 301], "ζ = 3/4*": [30, 30, 48, 101, 101, 173, 182, 182, 221, 221, 284, 299], "ζ = 9/8*": [39, 39, 65, 99, 99, 164, 180, 180, 222, 222, 289, 296], "ζ = 3/2": [43, 43, 72, 99, 99, 159, 180, 180, 222, 222, 293, 293]}}, "density_of_states": {"bin_width_cm-1": 20, "percent_of_modes": [0, 1, 3, 8, 6, 14, 7, 10, 1, 3, 16, 12, 8, 5, 6, 0]}, "mean_frequency_cm-1": 172, "mean_frequency_by_element_cm-1": {"K": 131, "Tb": 109, "S": 224}, "debye_temperature_of_the_mean_frequency_K": 330, "widest_gap_cm-1": 0, "zero_point_energy_meV_per_atom": 32.0, "vibrational_free_energy_meV_per_atom": {"50 K": 31, "100 K": 28, "200 K": 9, "298 K": -20, "600 K": -152, "1000 K": -387}, "vibrational_entropy_J_per_K_mol_atoms": {"50 K": 3.2, "100 K": 10.8, "200 K": 23.9, "298 K": 33.0, "600 K": 49.8, "1000 K": 62.4}, "isochoric_heat_capacity_J_per_K_mol_atoms": {"50 K": 6.8, "100 K": 15.4, "200 K": 21.7, "298 K": 23.4, "600 K": 24.5, "1000 K": 24.8}, "isochoric_specific_heat_at_298_K_J_per_g_K": 0.357, "mean_on_site_force_constant_N_per_m": {"K": 42, "Tb": 138, "S": 99}, "rms_displacement_along_one_axis_at_298_K_Å": {"K": 0.118, "Tb": 0.085, "S": 0.09}, "rms_displacement_along_one_axis_at_0_K_Å": {"K": 0.059, "Tb": 0.035, "S": 0.051}, "rms_displacement_by_axis_at_298_K_Å": {"K": {"c": 0.107, "perpendicular to c": 0.122}, "Tb": {"c": 0.094, "perpendicular to c": 0.08}, "S": {"c": 0.092, "perpendicular to c": 0.089}}}, "structure": {"cell": {"a": 4.037, "c": 21.801}, "sites": [["K", "3a", 0, 0, 0], ["Tb", "3b", 0, 0, 0.5], ["S", "6c", 0, 0, 0.2351]], "relaxed_in": "r²SCAN+rVV10", "starting_structure": "a measured one from the Crystallography Open Database"}, "ground_state": {"method": "r²SCAN+rVV10", "program": "our DFT code", "energy_above_hull_meV_per_atom": 0, "magnetic_order_without_4f_moments": "none"}, "notes_on_the_results": {"notes": ["The zone's boundary is listed only where a wave doubles the cell. The softest mode there has 80% of its kinetic energy on Tb and 20% on S, and moves the atoms mostly perpendicular to c. Tb moves furthest.", "The spectrum has no gap wider than 6 cm⁻¹."]}, "run_times": {"this_property": ["Our DFT code, r²SCAN+rVV10 single point, 19 runs: from 10 s (4 atoms, 256 k-points) to 38 s (8 atoms, 128 k-points) on 4 vCPUs (AMD EPYC), summing to 8.6 min.", "Our DFT code, r²SCAN+rVV10 single point, 15 runs (16 atoms, 64 k-points): 13 to 24 s each on 16 vCPUs (AMD EPYC), summing to 4.3 min.", "Our DFT code, r²SCAN DFPT permittivity and Born charges with their ground state (4 atoms, 108 k-points, 256-point k-mesh for the field's response in a reduced basis, 400-point k-mesh for the sum of the electric susceptibility): 77 s on 4 vCPUs (AMD EPYC).", "phonopy, phonon spectrum and thermal properties from given force constants (4 atoms): 2 s on 4 vCPUs (Intel Xeon).", "phonopy, phonon density of states from given force constants (4 atoms): 2 s on 4 vCPUs (Intel Xeon).", "phonopy, phonon dispersion from given force constants (4 atoms): 1 s on 4 vCPUs (Intel Xeon).", "Together these used 1.8 vCPU-hours."]}}